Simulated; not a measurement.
{"material": "Al₃Sc(111) on VSi-ended V₃Si(001) (A15 structure)", "family": "metal films on silicides and a germanide", "design": {"metal": "Al3Sc(111)", "substrate": "V3Si(001):VSi"}, "interface": "Al₃Sc(111) on VSi-ended V₃Si(001) (A15 structure)", "metal_structure": "L1₂", "model": "A clean film on a clean face, at 0 K. It is strained to a common cell with at least six of its atoms to a layer, and never to a smaller one or a multiple of that, even where the two lattices match, so it usually meets the face at many different sites. The work of adhesion is the work to part them, or twice the metal's surface energy if that is less. The contact angle follows from it by the Young–Dupré equation.", "method": "r²SCAN+rVV10 with PAW at 450 eV, in the DFT code. The learned potential PET-MAD searched for the face's reconstruction and the film's placing, and DFT relaxed the lowest that it found, with the ceramic's lower half held and the film's outer layers rigid. There is no dipole correction. Each material's crystal and surface energy, and an insulator's band edges, were calculated once beforehand, and aren't among this design's timed runs.", "check_against_measurements": {"summary": "No measurement of wetting was found for these crystals, so the values are unchecked. On insulating oxides and halides, the same method's changes were 0.73 J/m² off, against 0.84 for predicting none.", "properties": {}}, "warnings": ["This face's ending names its highest atoms, or an ionic crystal's highest cation, which needn't make up its whole outer plane.", "The film is perfectly ordered, and none of its elements is let gather at a face. Its contact angle is only formal."], "caution": "Some of these results are doubtful; see the notes after them.", "work_of_adhesion_J_per_m2": 3.0, "work_to_part_J_per_m2": 3.34, "work_to_part_before_sides_relax_J_per_m2": 3.57, "work_to_part_by_PET_MAD_J_per_m2": 2.98, "given_back_as_sides_relax_J_per_m2": {"film": 0.11, "ceramic": 0.13}, "contact_angle_degrees": 0, "metal_surface_energy_J_per_m2": 1.5, "ceramic_surface_energy_mean_of_both_faces_J_per_m2": 2.97, "first_layer_above_highest_ceramic_atom_angstrom": 2.14, "first_layer_to_nearest_ceramic_atom": {"Al–V": {"least_angstrom": 2.57, "mean_angstrom": 2.63, "film_atoms": 15, "film_atoms_near_the_least": 15, "near_means_within_angstrom": 0.35}, "Al–Si": {"least_angstrom": 2.67, "mean_angstrom": 2.94, "film_atoms": 15, "film_atoms_near_the_least": 13, "near_means_within_angstrom": 0.35}, "Sc–V": {"least_angstrom": 2.82, "mean_angstrom": 2.86, "film_atoms": 5, "film_atoms_near_the_least": 5, "near_means_within_angstrom": 0.35}, "Sc–Si": {"least_angstrom": 2.76, "mean_angstrom": 2.86, "film_atoms": 5, "film_atoms_near_the_least": 5, "near_means_within_angstrom": 0.35}}, "in_the_top_angstrom_of_a_cell_of_the_bare_face": "1 Si and 3 V", "area_angstrom2": 130.8, "film_principal_strains": [-0.029, -0.0656], "angle_as_laid_between_film_shortest_in_plane_bond_and_face_shortest_repeat_degrees": 0.0, "k_mesh": [3, 2, 1], "crystals": ["V₃Si is indexed in Pm-3n, with a = 4.668 Å, as DFT relaxed it. It started from the Crystallography Open Database's entry 2300555, which PET-MAD relaxed first.", "Al₃Sc is indexed in Pm-3m, with a = 4.079 Å, as DFT relaxed it. It started from the Materials Project's entry mp-2121, which PET-MAD relaxed first."], "structure_relaxed_by_PET_MAD": {"cell_angstrom": [[-9.337, 0.0, 0.0], [-4.668, -14.005, 0.0], [0.0, 0.0, 28.468]], "elements": ["V", "V", "V", "V", "V", "V", "V", "V", "V", "V", "V", "V", "Si", "Si", "Si", "Si", "Si", "Si", "V", "V", "V", "V", "V", "V", "V", "V", "V", "V", "V", "V", "V", "V", "V", "V", "V", "V", "Si", "Si", "Si", "Si", "Si", "Si", "V", "V", "V", "V", "V", "V", "V", "V", "V", "V", "V", "V", "V", "V", "V", "V", "V", "V", "Si", "Si", "Si", "Si", "Si", "Si", "V", "V", "V", "V", "V", "V", "V", "V", "V", "V", "V", "V", "V", "V", "V", "V", "V", "V", "Si", "Si", "Si", "Si", "Si", "Si", "V", "V", "V", "V", "V", "V", "Al", "Al", "Al", "Al", "Al", "Al", "Al", "Al", "Al", "Al", "Al", "Al", "Al", "Al", "Al", "Sc", "Sc", "Sc", "Sc", "Sc", "Al", "Al", "Al", "Al", "Al", "Al", "Al", "Al", "Al", "Al", "Al", "Al", "Al", "Al", "Al", "Sc", "Sc", "Sc", "Sc", "Sc", "Al", "Al", "Al", "Al", "Al", "Al", "Al", "Al", "Al", "Al", "Al", "Al", "Al", "Al", "Al", "Sc", "Sc", "Sc", "Sc", "Sc", "Al", "Al", "Al", "Al", "Al", "Al", "Al", "Al", "Al", "Al", "Al", "Al", "Al", "Al", "Al", "Sc", "Sc", "Sc", "Sc", "Sc"], "positions_angstrom": [[-6.754, -12.861, 13.435], [-7.109, -8.212, 13.667], [-11.437, -12.863, 13.462], [-11.779, -8.226, 13.501], [-2.433, -3.423, 13.461], [-7.145, -3.453, 13.577], [-7.102, -10.583, 13.46], [-7.112, -5.779, 13.5], [-11.813, -10.551, 13.575], [-2.442, -5.793, 13.667], [-2.085, -1.139, 13.434], [-6.766, -1.144, 13.462], [-9.441, -9.413, 13.511], [-9.442, -4.625, 13.552], [-4.772, -9.38, 13.55], [-4.773, -4.593, 13.512], [-4.444, 0.004, 13.521], [0.226, 0.003, 13.432], [-9.299, -11.702, 12.553], [-9.392, -7.017, 12.676], [-4.65, -11.68, 12.531], [-4.725, -6.988, 12.676], [-4.624, -2.3, 12.559], [-9.315, -2.322, 12.535], [-8.192, -9.351, 11.284], [-8.192, -4.674, 11.289], [-3.524, -9.33, 11.287], [-3.523, -4.653, 11.286], [-8.109, -14.006, 11.204], [-12.756, -14.006, 11.167], [-5.863, -9.327, 11.247], [-5.872, -4.691, 11.231], [-10.541, -9.317, 11.231], [-10.531, -4.68, 11.248], [-5.773, -14.004, 11.224], [-10.45, -14.005, 11.255], [-6.979, -11.676, 11.211], [-7.041, -7.029, 11.312], [-11.649, -11.656, 11.253], [-2.373, -6.978, 11.312], [-2.309, -2.329, 11.213], [-6.979, -2.35, 11.253], [-9.325, -11.668, 10.118], [-9.364, -7.003, 10.163], [-4.642, -11.665, 10.109], [-4.695, -7.0, 10.163], [-4.654, -2.335, 10.118], [-9.309, -2.339, 10.11], [-7.003, -12.838, 8.934], [-7.003, -8.17, 8.934], [-11.671, -12.838, 8.934], [-11.671, -8.17, 8.934], [-2.334, -3.501, 8.934], [-7.003, -3.501, 8.934], [-7.003, -10.504, 8.934], [-7.003, -5.836, 8.934], [-11.671, -10.504, 8.934], [-2.334, -5.836, 8.934], [-2.334, -1.167, 8.934], [-7.003, -1.167, 8.934], [-9.337, -9.337, 8.934], [-9.337, -4.668, 8.934], [-4.668, -9.337, 8.934], [-4.668, -4.668, 8.934], [-4.668, 0.0, 8.934], [0.0, 0.0, 8.934], [-9.337, -11.672, 7.685], [-9.337, -7.003, 7.685], [-4.668, -11.672, 7.685], [-4.668, -7.003, 7.685], [-4.668, -2.335, 7.685], [-9.337, -2.335, 7.685], [-8.217, -9.337, 6.643], [-8.217, -4.668, 6.643], [-3.548, -9.337, 6.643], [-3.548, -4.668, 6.643], [-8.217, -14.005, 6.643], [-12.885, -14.005, 6.643], [-5.788, -9.337, 6.643], [-5.788, -4.669, 6.643], [-10.457, -9.337, 6.643], [-10.457, -4.669, 6.643], [-1.12, -0.0, 6.643], [-5.788, -0.0, 6.643], [-7.002, -11.671, 6.595], [-7.002, -7.003, 6.595], [-11.671, -11.671, 6.595], [-11.671, -7.003, 6.595], [-2.334, -2.334, 6.595], [-7.002, -2.334, 6.595], [-9.336, -11.671, 5.5], [-9.336, -7.003, 5.5], [-4.668, -11.671, 5.5], [-4.668, -7.003, 5.5], [-4.668, -2.334, 5.5], [-9.336, -2.334, 5.5], [-12.689, -7.035, 15.772], [-17.327, -4.28, 15.855], [-12.699, -1.512, 15.597], [-22.014, -12.566, 15.692], [-17.334, -9.731, 15.819], [-12.669, -4.276, 15.818], [-17.348, -1.444, 15.689], [-17.364, -12.501, 15.608], [-12.658, -9.729, 15.852], [-17.359, -6.973, 15.768], [-19.681, -5.65, 15.842], [-14.985, -2.789, 15.543], [-10.414, -0.003, 15.737], [-19.647, -11.223, 15.534], [-15.011, -8.361, 15.84], [-15.008, -5.627, 15.911], [-10.317, -2.868, 15.795], [-15.008, -0.002, 15.992], [-14.983, -11.142, 15.793], [-19.675, -8.384, 15.912], [-15.816, -7.009, 18.243], [-11.142, -4.199, 18.213], [-15.829, -1.418, 18.226], [-15.817, -12.601, 18.17], [-20.484, -9.812, 18.235], [-15.816, -4.196, 18.232], [-11.15, -1.406, 18.168], [-20.498, -12.59, 18.224], [-15.812, -9.809, 18.21], [-11.149, -6.999, 18.242], [-13.466, -5.595, 18.249], [-18.145, -2.803, 18.216], [-13.454, -0.002, 18.245], [-13.476, -11.208, 18.216], [-18.135, -8.415, 18.25], [-18.15, -5.615, 18.225], [-13.497, -2.793, 18.142], [-8.813, -0.003, 18.149], [-18.166, -11.217, 18.142], [-13.482, -8.397, 18.225], [-14.252, -4.203, 20.613], [-9.583, -1.402, 20.613], [-18.92, -12.606, 20.613], [-14.252, -9.805, 20.613], [-18.92, -7.004, 20.613], [-14.252, -7.004, 20.613], [-18.92, -4.203, 20.613], [-14.252, -1.402, 20.613], [-14.252, -12.606, 20.613], [-18.92, -9.805, 20.613], [-16.586, -5.603, 20.613], [-11.918, -2.802, 20.613], [-16.586, -0.001, 20.613], [-16.586, -11.205, 20.613], [-11.918, -8.404, 20.613], [-11.918, -5.603, 20.613], [-16.586, -2.802, 20.613], [-11.918, -0.001, 20.613], [-21.254, -11.205, 20.613], [-16.586, -8.404, 20.613], [-12.696, -7.004, 22.968], [-17.364, -4.203, 22.968], [-12.696, -1.402, 22.968], [-22.032, -12.606, 22.968], [-17.364, -9.805, 22.968], [-12.696, -4.203, 22.968], [-17.364, -1.402, 22.968], [-17.364, -12.606, 22.968], [-12.696, -9.805, 22.968], [-17.364, -7.004, 22.968], [-19.698, -5.603, 22.968], [-15.03, -2.802, 22.968], [-10.361, -0.001, 22.968], [-19.698, -11.205, 22.968], [-15.03, -8.404, 22.968], [-15.03, -5.603, 22.968], [-10.361, -2.802, 22.968], [-15.03, -0.001, 22.968], [-15.03, -11.205, 22.968], [-19.698, -8.404, 22.968]]}, "structure_relaxed_by_DFT": {"cell_angstrom": [[-9.337, 0.0, 0.0], [-4.668, -14.005, 0.0], [0.0, 0.0, 28.468]], "elements": ["V", "V", "V", "V", "V", "V", "V", "V", "V", "V", "V", "V", "Si", "Si", "Si", "Si", "Si", "Si", "V", "V", "V", "V", "V", "V", "V", "V", "V", "V", "V", "V", "V", "V", "V", "V", "V", "V", "Si", "Si", "Si", "Si", "Si", "Si", "V", "V", "V", "V", "V", "V", "V", "V", "V", "V", "V", "V", "V", "V", "V", "V", "V", "V", "Si", "Si", "Si", "Si", "Si", "Si", "V", "V", "V", "V", "V", "V", "V", "V", "V", "V", "V", "V", "V", "V", "V", "V", "V", "V", "Si", "Si", "Si", "Si", "Si", "Si", "V", "V", "V", "V", "V", "V", "Al", "Al", "Al", "Al", "Al", "Al", "Al", "Al", "Al", "Al", "Al", "Al", "Al", "Al", "Al", "Sc", "Sc", "Sc", "Sc", "Sc", "Al", "Al", "Al", "Al", "Al", "Al", "Al", "Al", "Al", "Al", "Al", "Al", "Al", "Al", "Al", "Sc", "Sc", "Sc", "Sc", "Sc", "Al", "Al", "Al", "Al", "Al", "Al", "Al", "Al", "Al", "Al", "Al", "Al", "Al", "Al", "Al", "Sc", "Sc", "Sc", "Sc", "Sc", "Al", "Al", "Al", "Al", "Al", "Al", "Al", "Al", "Al", "Al", "Al", "Al", "Al", "Al", "Al", "Sc", "Sc", "Sc", "Sc", "Sc"], "positions_angstrom": [[-6.821, -12.868, 13.447], [-7.113, -8.214, 13.663], [-11.516, -12.877, 13.465], [-11.755, -8.208, 13.502], [-2.402, -3.427, 13.438], [-7.092, -3.451, 13.578], [-7.07, -10.579, 13.439], [-7.088, -5.799, 13.502], [-11.76, -10.554, 13.575], [-2.446, -5.792, 13.664], [-2.152, -1.135, 13.444], [-6.846, -1.128, 13.464], [-9.428, -9.406, 13.496], [-9.417, -4.608, 13.521], [-4.747, -9.397, 13.52], [-4.76, -4.6, 13.497], [-4.52, 0.002, 13.456], [0.17, 0.001, 13.4], [-9.311, -11.7, 12.546], [-9.4, -7.011, 12.667], [-4.672, -11.681, 12.516], [-4.733, -6.995, 12.667], [-4.64, -2.304, 12.551], [-9.34, -2.324, 12.516], [-8.193, -9.359, 11.283], [-8.187, -4.67, 11.281], [-3.519, -9.336, 11.28], [-3.525, -4.647, 11.283], [-8.133, -14.005, 11.196], [-12.791, -14.006, 11.156], [-5.863, -9.335, 11.243], [-5.87, -4.682, 11.234], [-10.538, -9.322, 11.234], [-10.531, -4.67, 11.244], [-5.797, -14.005, 11.216], [-10.478, -14.006, 11.243], [-6.994, -11.685, 11.191], [-7.04, -7.026, 11.283], [-11.666, -11.665, 11.236], [-2.372, -6.98, 11.284], [-2.325, -2.321, 11.191], [-6.997, -2.34, 11.236], [-9.335, -11.676, 10.106], [-9.364, -6.999, 10.146], [-4.661, -11.675, 10.095], [-4.696, -7.005, 10.147], [-4.667, -2.33, 10.107], [-9.329, -2.33, 10.095], [-7.003, -12.838, 8.934], [-7.003, -8.17, 8.934], [-11.671, -12.838, 8.934], [-11.671, -8.17, 8.934], [-2.334, -3.501, 8.934], [-7.003, -3.501, 8.934], [-7.003, -10.504, 8.934], [-7.003, -5.836, 8.934], [-11.671, -10.504, 8.934], [-2.334, -5.836, 8.934], [-2.334, -1.167, 8.934], [-7.003, -1.167, 8.934], [-9.337, -9.337, 8.934], [-9.337, -4.668, 8.934], [-4.668, -9.337, 8.934], [-4.668, -4.668, 8.934], [-4.668, 0.0, 8.934], [0.0, 0.0, 8.934], [-9.337, -11.672, 7.685], [-9.337, -7.003, 7.685], [-4.668, -11.672, 7.685], [-4.668, -7.003, 7.685], [-4.668, -2.335, 7.685], [-9.337, -2.335, 7.685], [-8.217, -9.337, 6.643], [-8.217, -4.668, 6.643], [-3.548, -9.337, 6.643], [-3.548, -4.668, 6.643], [-8.217, -14.005, 6.643], [-12.885, -14.005, 6.643], [-5.788, -9.337, 6.643], [-5.788, -4.669, 6.643], [-10.457, -9.337, 6.643], [-10.457, -4.669, 6.643], [-1.12, -0.0, 6.643], [-5.788, -0.0, 6.643], [-7.002, -11.671, 6.595], [-7.002, -7.003, 6.595], [-11.671, -11.671, 6.595], [-11.671, -7.003, 6.595], [-2.334, -2.334, 6.595], [-7.002, -2.334, 6.595], [-9.336, -11.671, 5.5], [-9.336, -7.003, 5.5], [-4.668, -11.671, 5.5], [-4.668, -7.003, 5.5], [-4.668, -2.334, 5.5], [-9.336, -2.334, 5.5], [-12.644, -7.026, 15.82], [-17.29, -4.278, 15.872], [-12.681, -1.49, 15.691], [-21.988, -12.577, 15.776], [-17.299, -9.742, 15.84], [-12.631, -4.269, 15.84], [-17.322, -1.433, 15.774], [-17.346, -12.526, 15.703], [-12.621, -9.732, 15.872], [-17.313, -6.984, 15.819], [-19.642, -5.644, 15.817], [-14.967, -2.799, 15.624], [-10.398, -0.004, 15.765], [-19.632, -11.213, 15.618], [-14.973, -8.367, 15.818], [-14.968, -5.621, 15.912], [-10.28, -2.846, 15.792], [-15.0, -0.004, 15.987], [-14.947, -11.166, 15.791], [-19.636, -8.389, 15.913], [-15.81, -7.016, 18.254], [-11.136, -4.204, 18.226], [-15.82, -1.424, 18.248], [-15.815, -12.61, 18.197], [-20.477, -9.814, 18.249], [-15.809, -4.194, 18.249], [-11.147, -1.397, 18.198], [-20.489, -12.585, 18.248], [-15.804, -9.803, 18.227], [-11.142, -6.992, 18.254], [-13.459, -5.599, 18.268], [-18.138, -2.808, 18.238], [-13.455, -0.001, 18.264], [-13.469, -11.2, 18.238], [-18.128, -8.408, 18.268], [-18.138, -5.611, 18.217], [-13.483, -2.798, 18.148], [-8.806, -0.002, 18.162], [-18.152, -11.21, 18.15], [-13.47, -8.396, 18.216], [-14.246, -4.201, 20.635], [-9.577, -1.4, 20.635], [-18.914, -12.604, 20.635], [-14.246, -9.803, 20.635], [-18.914, -7.002, 20.635], [-14.245, -7.002, 20.635], [-18.914, -4.201, 20.635], [-14.245, -1.4, 20.635], [-14.245, -12.604, 20.635], [-18.914, -9.803, 20.635], [-16.58, -5.602, 20.635], [-11.911, -2.801, 20.635], [-16.58, 0.0, 20.635], [-16.58, -11.204, 20.635], [-11.911, -8.403, 20.635], [-11.911, -5.602, 20.635], [-16.58, -2.801, 20.635], [-11.911, 0.0, 20.635], [-21.248, -11.204, 20.635], [-16.58, -8.403, 20.635], [-12.689, -7.002, 22.99], [-17.358, -4.201, 22.99], [-12.689, -1.4, 22.99], [-22.026, -12.604, 22.99], [-17.358, -9.803, 22.99], [-12.689, -4.201, 22.99], [-17.358, -1.4, 22.99], [-17.358, -12.604, 22.99], [-12.689, -9.803, 22.99], [-17.358, -7.002, 22.99], [-19.692, -5.602, 22.99], [-15.024, -2.801, 22.99], [-10.355, 0.0, 22.99], [-19.692, -11.204, 22.99], [-15.024, -8.403, 22.99], [-15.024, -5.602, 22.99], [-10.355, -2.801, 22.99], [-15.024, 0.0, 22.99], [-15.024, -11.204, 22.99], [-19.692, -8.403, 22.99]]}, "work_of_adhesion_is_capped": "The calculated work to part is larger than the metal's own work of cohesion, so the work of adhesion is the latter. The work to part is the interface's, and a margin of under about 0.1 J/m² doesn't settle which would break first.", "notes_on_the_results": {"known_limit": "The work to part is the strained film's, while the metal's surface energy is the unstrained one. The contact angle, the cap on the work of adhesion and any interface energy therefore mix the two, and may be biased where the strain changes the film's area by over 5%, as it does in this cell. The size of that bias wasn't calculated. "}, "run_times": ["search of a film's placings with PET-MAD (176 atoms): 127 s on 16 vCPUs (AMD EPYC).", "r²SCAN+rVV10 relaxation of a slab, 5 runs (80 to 176 atoms): 54 to 601 s each on 16 vCPUs (AMD EPYC, Intel Xeon)."]}